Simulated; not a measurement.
{"fragment": "PF3", "formula": "PF3", "covered_by": "Cl*, 6 in the cell, or 6.0 a nm²", "face": "Rh(111)", "about": "Part of a network of reactions for the thermal atomic layer deposition of Rh on itself. The slab was cut from the crystal at rev-vdW-DF2's lattice (a = 3.811 Å), and is 6.6 Å thick, with its lowest 50% of atoms held. In rev-vdW-DF2's tests of this slab with Cl, CO and an adatom, a finer k-mesh than the energies' moved an energy of adsorption by up to 0.01 eV (0.6%), a wider cell (where the site was the same) by 0.04 eV (2.1%), and more held layers by 0.06 eV (3.0%), where the percentages are of those energies' mean size. The clean slab has no moment in rev-vdW-DF2, but r²SCAN+rVV10 has a magnetic state that is 3 meV an atom lower, which isn't used.", "method": "Plane-wave PAW DFT in our DFT code. rev-vdW-DF2 made the structures and vibrations, from starts that learned potentials proposed, and r²SCAN+rVV10, optB88-vdW and RPBE are single points on those structures. optB88-vdW is close kin to rev-vdW-DF2, so their agreement shows little. RPBE has no dispersion, so it binds large fragments too weakly, to the slab and to each other. A star marks what is adsorbed. Energies are electronic, with no zero-point energy unless they say so. PET-MAD ran with D3 dispersion. The slab is Rh64, with its lowest 32 atoms held, in a cell of 1.01 nm² by 22.5 Å, with a dipole correction. Its k-mesh is 2×2 shifted for structures and 3×3 shifted for energies, which are extrapolated from a Gaussian smearing of 0.2 eV. Each energy had a search for lower electronic states. rev-vdW-DF2's also tested for a magnet, and the other methods have spin only where it found one. In a bond or a structure the slab's atoms are marked (s) and the layer's (l), and z is from the slab's highest atom under the layer alone. Atoms count as bonded within 1.22 times the sum of their covalent radii plus 0.1 Å, and hollows of different stacking aren't told apart. Wavenumbers are with the slab held still, so by the reduced mass the stretch of a bond to one of its atoms is too low, by up to about half where that atom is much the lighter. The layer is held still too, so the stretch of a heavy atom's bond to one of its light atoms can be several times too low. The layer's copies are spectators, and whatever the equation names is added to them. Every structure has that same count, which stay whole on the slab but are arranged anew, and its energy is taken against the layer alone, as its own search arranged it, which needn't be the lowest way. What is added can squeeze the spectators into the rest of a small cell, which can cost more than on a wide face at this coverage. Only a metal atom that is added, bare or in a complex, may bond to spectators, and not if one of its ligands is their like. Any other bond to one counts as another species, and so as another step. Whether such a layer would form, or last at a process's temperature, isn't tested here.", "the_layer_alone_in_rev-vdW-DF2": {"copies_by_their_bonds": {"Cl to 3 Rh": 4, "Cl to 2 Rh": 2}}, "known_errors": ["Against 9 binding energies of H, O and small molecules on Ru, Rh and Ir, derived from measurements, the mean absolute error was 0.33 eV (29% of the mean size) in rev-vdW-DF2, 0.49 (43%) in r²SCAN+rVV10, 0.33 (29%) in optB88-vdW and 0.29 (25%) in RPBE. In rev-vdW-DF2, all of them were too strong. RPBE's error is mostly that of NH₃ and two alkanes, which it binds too weakly or not at all. In rev-vdW-DF2, 7 differences between them of over 0.2 eV (0.61 on average) were 25% off, and 100% had the right sign. So rev-vdW-DF2 missed our pass mark (0.2 eV and 25%, with differences under 50% off and 85% right in sign). Trends between faces are barely tested. No measured case had a halogen, a precursor or a large ligand, or was on Mo or a compound.", "That check is of clean faces. Among spectators only two values were checked, water's binding among O on Ru and CO's barrier to burning among O on Rh (with 0.44 of a layer, against the measured 0.5), and the mean absolute error was 0.18 eV (20% of the mean size) in rev-vdW-DF2, 0.33 (37%) in r²SCAN+rVV10, 0.18 (21%) in optB88-vdW and 0.27 (30%) in RPBE. These are too few for a pass.", "A lower arrangement may exist. A fragment that is no step's reactant has seldom had such a start.", "Of 161 random states and tops on covered faces, a search twice as long from another seed found one lower by over 0.1 eV for 29 (18%), by 1.12 eV at most, and only a higher one for 25. It found one for 1 of the 2 that had none.", "In 14 random cases with no spin in the narrower cells, VASP's r²SCAN+rVV10 gave the saddles' heights over their two ends within 0.008 eV of this program's on average (1.0% of their mean size), and 0.04 eV at worst."], "search": "The learned potential PET-MAD relaxed 56 starts, and then 32 changes to the lowest. Another learned potential relaxed the lowest again. DFT relaxed 4 of the proposed structures.", "reaction": "PF3(g) → PF3*", "its_energy_eV": {"covered": {"rev-vdW-DF2": -1.63, "r²SCAN+rVV10": -2.11, "optB88-vdW": -1.68, "RPBE": -0.74, "range": "1.37 eV, 89% of their mean size (0.48 eV without RPBE)", "signs": "agree"}, "clean": {"rev-vdW-DF2": -1.81, "r²SCAN+rVV10": -2.28, "optB88-vdW": -1.81, "RPBE": -1.2}}, "rise_from_the_clean_face_eV": {"rev-vdW-DF2": 0.18, "r²SCAN+rVV10": 0.16, "optB88-vdW": 0.13, "RPBE": 0.46, "range": "0.33 eV, 142% of their mean size (0.05 eV without RPBE)", "signs": "agree"}, "in_rev-vdW-DF2": {"bonded": "P to 1 Rh", "bonded_on_the_clean_face": "P to 1 Rh", "bonds_to_the_slab_Å": {"P2–Rh(s)": [2.15]}, "own_bonds_Å": {"F1–P2": 1.57, "P2–F3": 1.57, "P2–F4": 1.57}, "bader_charge_e": 0.1, "bader_charges_e": {"F1": -0.8, "P2": 2.49, "F3": -0.8, "F4": -0.8}, "work_function_eV": {"the_layer_alone": 5.45, "with_it": 5.57}, "wavenumbers_cm-1": "62 78 78 188 188 202 358 358 496 820 831 831", "to_the_nearest_spectators_Å": ["F3–Cl(l) 3.12", "F1–Cl(l) 3.12", "F4–Cl(l) 3.13"], "structure_Å": "F1 0.00 0.00 3.12; P2 -0.20 -1.35 2.33; F3 0.87 -2.20 3.12; F4 -1.47 -1.85 3.11; Rh(s) -0.20 -1.35 0.18; Cl(l) 2.61 -4.45 1.83; Cl(l) 1.08 2.64 1.83; Cl(l) -4.30 -2.24 1.83"}, "run_times": ["a search for a fragment's layers with the learned potential PET-MAD (80 atoms): 1,320 s on 16 vCPUs (AMD EPYC).", "anneals by molecular dynamics, and relaxations with a learned potential, and not DFT (70 atoms): 82 s on one shared H100.", "relaxations with a learned potential, and not DFT, 2 runs (70 to 74 atoms): 1 to 2 s each on one shared H100.", "rev-vdW-DF2 relaxation of a slab in our DFT code, 8 runs (70 to 74 atoms): 43 to 175 s each on 16 vCPUs (AMD EPYC, Intel Xeon).", "rev-vdW-DF2 single point on a slab in our DFT code, with a search for lower electronic states, 3 runs (70 to 74 atoms): 22 to 659 s each on 16 vCPUs (AMD EPYC, Intel Xeon).", "a search for a fragment's poses with the learned potential PET-MAD (68 atoms): 585 s on 16 vCPUs (AMD EPYC).", "a search for a fragment's poses among spectators with the learned potential PET-MAD (74 atoms): 353 s on 16 vCPUs (Intel Xeon).", "r²SCAN+rVV10 single point on a slab in our DFT code, with a search for lower electronic states, 2 runs (70 to 74 atoms): 106 to 504 s each on 16 vCPUs (AMD EPYC, Intel Xeon).", "optB88-vdW single point on a slab in our DFT code, with a search for lower electronic states, 2 runs (70 to 74 atoms): 40 to 106 s each on 16 vCPUs (AMD EPYC).", "RPBE single point on a slab in our DFT code, with a search for lower electronic states, 2 runs (70 to 74 atoms): 27 to 37 s each on 16 vCPUs (AMD EPYC).", "rev-vdW-DF2 force constants of an adsorbate by finite differences in our DFT code (74 atoms): 388 s on 16 vCPUs (AMD EPYC)."]}